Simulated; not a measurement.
{"formula": "CsHgCo2Br8", "space_group": "R-3", "property": "magnetic ground state among collinear orders", "method": {"name": "r²SCAN+U+rVV10 (U = 2.3 eV on Co)", "program": "dft", "known_error": "On oxides and halides with a U in our tests, it told rightly whether a magnet has a net moment or is an antiferromagnet in 158 of 184, missed measured ordered moments by 0.3 μB on average, and gave an order to 10 of 11 that really have none. Its competing phases and elements may have used any of our builds. Put on one zero, their energies agreed within 0.13 meV per atom in nine of ten, but about one magnetic run in fifty ended in another state."}, "notes": ["The moments are spins alone, and a site's is that within a sphere whose radius is about 0.4 of its atom's shortest bond.", "A label such as Br1 counts that element's sites, in the structure's order.", "The values with spin–orbit coupling rest on a further run, with no atom moved and the spins started along c. All the others leave it out."], "caution": "Some of these results are doubtful; see the notes after them.", "values": {"magnetic_order": "antiferromagnetic", "kind_of_order_is_decided_in_this_method": true, "net_moment_μB_per_formula_unit": 0.0, "site_moments_μB": {"Co": [2.6, -2.6], "Br1": [0.11, -0.11], "Br2": [0.05, -0.05]}, "with_spin_orbit": {"sizes_of_spin_moments_μB": {"Co": 2.58}}, "without_it_on_the_same_k_points": {"sizes_of_spin_moments_μB": {"Co": 2.6}}, "list_of_orders": [{"order": "the ground state's order (spins opposed in 2/3 of the Co–Co pairs at 6.07 Å and 1/3 at 6.20 Å)", "energy_meV_per_magnetic_atom": -6.4}, {"order": "spins opposed in 1/3 of the Co–Co pairs at 6.07 Å and 1/3 at 6.20 Å", "energy_meV_per_magnetic_atom": -5.7}, {"order": "spins opposed in 2/3 of the Co–Co pairs at 6.07 Å and 2/3 at 6.20 Å", "energy_meV_per_magnetic_atom": -3.6}, {"order": "spins opposed in all of the Co–Co pairs at 6.07 Å and none at 6.20 Å", "energy_meV_per_magnetic_atom": -2.5}, {"order": "parallel spins", "energy_meV_per_magnetic_atom": 0}]}, "structure": {"cell": {"a": 6.658, "c": 28.684}, "sites": [["Cs", "3a", 0, 0, 0], ["Hg", "3b", 0, 0, 0.5], ["Co", "6c", 0, 0, 0.2485], ["Br", "6c", 0, 0, 0.3311], ["Br", "18f", -0.0179, 0.3315, 0.4434]], "relaxed_in": "r²SCAN+U+rVV10 (U = 2.3 eV on Co)", "starting_structure": "a calculated one from the Alexandria database"}, "ground_state": {"method": "r²SCAN+U+rVV10", "program": "dft", "energy_above_hull_meV_per_atom": 95}, "notes_on_the_results": {"notes": ["By their coarse meshes of k-points, the list's energies can be several meV off.", "Spins are opposed in 2/3 of the Co–Co pairs at 6.07 Å and in 1/3 at 6.20 Å. The spins form (101) layers 2.8 Å apart, two up and two down. With its spins parallel, the net moment is 6.46 μB per formula unit, which counts the spin outside the spheres too.", "This is the lowest state found from 11 collinear starts. The list's distances and energies, per Co, are from rougher runs with fewer k-points, on the structure relaxed from parallel spins. With the full k-points, and relaxed only where that promised a gain, this state lies 6.6 meV per Co below parallel spins. Relaxing this order promised next to no gain, so its structure is the one to which the parallel start relaxed. The list leaves out further states, from −1.7 up.", "The electrons with a U may settle in several states, and this is the lowest that a search found in this cell.", "The ground state's Fermi level lies about 0.1 eV below a gap of about 2.2 eV, with 2 holes between them for every 24 atoms.", "The crystal comes out as a metal with its U, which suits insulators: a U favours moments, and an order of charges or orbitals that would open a gap can be missed."]}}